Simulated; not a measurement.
{"formula": "SrIr", "space_group": "P6_3/mmc", "property": "Mössbauer parameters", "of": {"nucleus": "193Ir"}, "method": {"name": "r²SCAN+rVV10", "program": "dft", "known_error": "These runs use the DFT code's usual PAW data, as the ground state did."}, "notes": ["The hyperfine field rests on the calculated magnetic order, leaves out its orbital and dipolar parts, which can be as large, and isn't given as a value. It has hardly been tested at this nucleus, and may be several times off.", "Spin–orbit coupling is left out, which can move the gradients at and beside Ir. In our tests it moved some heavy elements' by next to nothing, and Bi's in Bi₂Se₃ by over half.", "The gradients are those of the magnetic state, whose order, uneven filling of the orbitals or slight distortion can give a site a gradient or an asymmetry that the structure's symmetry forbids.", "The remaining notes are on the crystal's structure and ground state.", "The magnetic orders were compared without spin–orbit coupling, which is strong on Ir, and can change which is lowest.", "r²SCAN+rVV10 can give a metal moments that are too large, or that the real one lacks, and can choose the wrong order."], "caution": "The crystal's structure or ground state is in some doubt; see the notes after the results.", "values": {"sites": {"Ir1": {"isomer_shift_mm_per_s": 2.4, "quadrupole_splitting_mm_per_s": 2.84, "Vzz_1e21_V_per_m2": 18.4, "asymmetry": 0, "Vzz_axis": "along c", "contact_hyperfine_field_T": null}, "Ir2": {"isomer_shift_mm_per_s": 2.39, "quadrupole_splitting_mm_per_s": 2.86, "Vzz_1e21_V_per_m2": 18.5, "asymmetry": 0, "Vzz_axis": "along c", "contact_hyperfine_field_T": null}}, "mean_isomer_shift_mm_per_s": 2.4}, "structure": {"cell": {"a": 4.31, "c": 16.382}, "sites": [["Sr", "4f", "1/3", "2/3", 0.6264], ["Ir", "2b", 0, 0, 0.25], ["Ir", "2c", "1/3", "2/3", 0.25]], "relaxed_in": "r²SCAN+rVV10", "starting_structure": "a calculated one from the Alexandria database"}, "ground_state": {"method": "r²SCAN+rVV10", "program": "dft", "energy_above_hull_meV_per_atom": 42, "magnetic_order": "antiferromagnetic"}, "notes_on_the_results": {"notes": ["The parameters are for atoms at rest. Velocities are for the γ ray of 73 keV. The splitting has the sign of eQVzz, for the ground level's tabulated quadrupole moment Q of +751 mb (Stone, IAEA, INDC(NDS)-0833, 2021). A site's number counts its element's sites in the structure's order.", "At Ir1 the calculation gives a contact hyperfine field of size 3.1 T.", "At Ir2 the calculation gives a contact hyperfine field of size 2.4 T.", "By Löwdin's projections in the DFT code, Ir1's d orbitals hold 7.95 electrons, and dxy + dx²−y² − (dxz + dyz)/2 − dz² is −0.23, with z along the axis of Vzz; Ir2's d orbitals hold 7.95 electrons, and dxy + dx²−y² − (dxz + dyz)/2 − dz² is −0.23, with z along the axis of Vzz. These counts move charge from anions to cations, so they compare only between sites with like neighbours, and to about 0.03 electron. A positive imbalance makes Vzz more positive, but uneven p orbitals, which aren't counted, often outweigh it.", "The isomer shift is against Ir metal, from the density at the nucleus by a straight line that is fitted to the measured shifts of 7 sites. So few sites make the known error itself unsure, and five of them are complex ions, which we calculated in salts of our own choice.", "The remaining notes are on the crystal's structure and ground state.", "The crystal lies 42 meV per atom above another structure of this formula, one built by analogy with a form of CaIr, in space group P6_3/mmc too but with its atoms arranged differently."]}, "run_times": {"this_property": ["r²SCAN+rVV10 single point with electric field gradients (8 atoms, 1,805 k-points, spin-polarised): 3.6 min on 4 vCPUs (Intel Xeon).", "r²SCAN+rVV10 single point with electric field gradients on a coarser k-mesh as a check (8 atoms, 900 k-points, spin-polarised): 3.4 min on 4 vCPUs (Intel Xeon).", "r²SCAN+rVV10 single point (8 atoms, 432 k-points, spin-polarised): 44 s on 16 vCPUs (Intel Xeon).", "Together these used 40 vCPU-minutes."]}}